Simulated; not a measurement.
{"material": "amorphous Ni₇₄B₂₀Si₆", "nominal_atomic_percent": {"B": 20.0, "Ni": 74.0, "Si": 6.0}, "how_its_cells_were_made": "The learned potential PET-MAD-S 1.6 cooled 6 melts of about 100 atoms (starting temperature 2200 to 2500 K) at 61 to 69 K/ps, with its pressure corrected to DFT's, to 45% of their starting temperature, and then to 300 K in a few ps. VASP, in r²SCAN at one k-point, with collinear spin from a ferromagnetic start, then relaxed each glass's atoms and volume at 0 K. So fast a quench leaves more disorder than a real glass has, and the composition may really crystallise or unmix.", "cell": "Number 2 of 6. One cell's values scatter about the glass's.", "atoms_in_the_cell": {"B": 20, "Ni": 74, "Si": 6}, "structure": {"method": "A learned potential's quench, relaxed in r²SCAN by VASP.", "cubic_cell_side_angstrom": 9.896, "positions_angstrom": {"B": [[0.22, 9.04, 0.0], [5.66, 0.4, 4.53], [6.25, 7.42, 1.73], [1.86, 4.32, 4.91], [1.87, 6.59, 6.96], [3.38, 6.96, 4.25], [7.69, 0.19, 2.04], [7.24, 1.99, 8.5], [6.14, 4.74, 0.2], [8.85, 4.44, 5.9], [6.61, 7.46, 4.95], [6.89, 7.6, 8.83], [8.78, 8.99, 6.4], [4.49, 5.01, 7.55], [6.71, 4.69, 3.88], [1.03, 1.32, 5.82], [4.63, 2.41, 6.81], [9.28, 5.67, 9.59], [9.07, 2.77, 0.86], [2.04, 2.84, 9.49]], "Ni": [[7.75, 3.81, 9.49], [7.32, 6.52, 3.14], [8.42, 8.23, 1.73], [8.64, 5.45, 7.73], [6.45, 1.57, 3.05], [0.08, 7.33, 6.83], [7.58, 9.8, 8.02], [1.9, 8.82, 1.21], [0.56, 1.15, 3.91], [6.52, 1.72, 6.66], [3.27, 5.0, 3.71], [7.5, 7.5, 6.97], [1.08, 4.41, 3.1], [5.23, 6.77, 6.43], [3.35, 1.68, 0.91], [5.58, 3.36, 8.3], [2.59, 4.2, 8.14], [5.28, 4.14, 5.92], [4.2, 0.39, 3.11], [7.24, 5.56, 5.63], [2.54, 8.64, 3.79], [7.49, 6.22, 0.51], [7.19, 4.0, 2.06], [0.25, 3.79, 9.17], [8.86, 2.49, 2.82], [0.4, 7.02, 0.83], [3.54, 6.69, 8.13], [6.71, 9.03, 0.37], [5.4, 8.53, 7.98], [3.22, 5.48, 6.0], [6.39, 8.89, 3.07], [5.24, 7.15, 0.05], [8.48, 3.08, 7.24], [0.38, 8.67, 3.11], [4.75, 8.48, 4.78], [5.31, 5.55, 1.86], [4.2, 4.92, 9.69], [1.12, 2.65, 1.4], [0.7, 9.21, 5.47], [8.77, 4.75, 3.94], [7.41, 3.04, 4.88], [0.82, 4.83, 6.59], [4.56, 0.34, 6.59], [9.11, 1.61, 9.08], [1.35, 6.58, 4.82], [8.66, 7.71, 4.78], [1.54, 0.77, 9.56], [1.09, 6.01, 8.66], [2.13, 6.65, 2.49], [3.44, 1.91, 8.34], [2.69, 2.58, 3.55], [5.57, 1.0, 8.91], [1.86, 4.91, 0.71], [2.9, 8.14, 6.25], [0.09, 9.7, 7.84], [3.84, 9.26, 9.68], [1.01, 2.21, 7.55], [4.77, 2.04, 4.87], [7.39, 1.62, 0.76], [0.24, 3.1, 5.11], [6.28, 5.68, 8.26], [8.37, 0.15, 3.86], [4.28, 7.84, 2.23], [9.62, 0.53, 1.43], [8.87, 7.75, 8.99], [6.86, 9.35, 5.68], [5.37, 3.0, 0.88], [1.73, 8.25, 8.67], [9.34, 4.72, 1.42], [2.76, 2.9, 6.0], [2.73, 0.63, 5.11], [8.91, 1.07, 6.06], [5.24, 6.13, 4.21], [5.16, 3.64, 3.36]], "Si": [[5.3, 0.61, 1.23], [2.95, 6.95, 0.39], [3.44, 3.83, 1.77], [2.37, 0.16, 7.4], [9.71, 6.51, 2.97], [2.02, 0.7, 2.42]]}}, "density": {"method": "The volume that VASP's r²SCAN gave after the learned potential's quench.", "known_error": "Against 31 measured amorphous metals it was 3% high on average, and its root-mean-square error in a change was 9%.", "g_per_cm3": 8.1}}